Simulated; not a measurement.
{"formula": "Li2HgGeSe4", "space_group": "I-42m", "property": "lattice thermal conductivity", "of": {"temperature_K": 600}, "method": {"name": "the phonons' Boltzmann equation with three-phonon, four-phonon and isotope scattering, and wave-like tunnelling between branches, on forces from r²SCAN+rVV10", "program": "The DFT code, phono3py 4.13 and FourPhonon 1.3, with our own scripts for the force constants", "known_error": "In our tests near 300 K, some in PBEsol, crystals that were too anharmonic for this method or had imaginary modes came out at 0.3 to 4 times the measured value."}, "notes": ["The crystal is taken as perfectly ordered, and any mixing of its elements on one kind of site, as in a solid solution, would usually lower the conductivity, and greatly if their masses differ widely.", "Wavevectors q are in the reciprocal axes of the conventional cell.", "The values leave out spin–orbit coupling.", "The remaining notes are on the crystal's structure and ground state.", "The gap in r²SCAN+rVV10 is typically 20 to 30% too narrow, by our tests.", "With spin–orbit coupling a gap in r²SCAN+rVV10 is usually too narrow, so it needn't be nearer the real one than the gap without."], "caution": "Some of these results are doubtful; see the notes after them.", "structure": {"cell": {"a": 5.803, "c": 11.484}, "sites": [["Li", "4d", 0, 0.5, 0.25], ["Hg", "2a", 0, 0, 0], ["Ge", "2b", 0, 0, 0.5], ["Se", "8i", 0.2258, 0.2258, 0.3725]], "relaxed_in": "r²SCAN+rVV10", "starting_structure": "a calculated one, made by putting other elements into a structure from the Materials Project or the Crystallography Open Database and relaxing it with the learned potential PET-OMat"}, "values": {"conductivity_W_per_m_K": null}, "ground_state": {"method": "r²SCAN+rVV10", "program": "dft", "energy_above_hull_meV_per_atom": 0, "magnetic_order": "none"}, "notes_on_the_results": {"notes": ["The conductivity isn't settled, since in displacements as large as thermal motion's at 600 K the cubic forces are 32.3% of the harmonic ones, and we trust force constants of the lattice at rest only up to 30%. The fitted force constants give no imaginary phonon.", "Its phonons' widths are on average 8.1% of their frequencies, where we trust this perturbation theory only up to 8%. Without four-phonon scattering, whose calculated rates are unsure once they are so high, the mean width would be 4.1%. The solution itself came to 0.79 W/(m K), as a mean over directions. That and the figures below may be far off, and count as no values. In our tests, crystals that were too anharmonic mostly came out at 0.4 to 0.9 times their measured conductivities, but CuI at 4 times. The force constants were fitted to the forces in 140 randomly displaced supercells, with Born charges found by perturbation theory with r²SCAN.", "By direction, the solution came to 0.86 W/(m K) in the plane of a and b, and 0.64 along c.", "The heat capacity is 1.67 MJ/(m³ K). In displacements as large as classical thermal motion's, the cubic forces are 32% of the harmonic ones. The strongest bonds set that figure, which says little of a loosely held atom. Over all the modes, most of which carry little heat, the phonons' widths are on average 8.1% of their frequencies, and would be 4.1% without four-phonon scattering. Four-phonon collisions make 40% of the scattering of those that carry the heat.", "Half of the heat is carried by phonons below 28 cm⁻¹, and nine tenths below 102, in a spectrum that reaches 388 and whose widest gap runs from 205 to 262. Half is carried by free paths of over 5.0 nm, in modes that hold 1.2% of the heat capacity. Half is carried by phonons that are faster than 1.4 km/s, and half by those that live longer than 4.7 ps. These medians follow whichever modes still carry the heat, so more scattering can raise them.", "By frequency, in steps of 20 cm⁻¹ from zero, the shares of the heat are 37, 20, 9, 12, 10, 6 and 3%, with 3% above 140. By branch, counted from the lowest at each wavevector, the first 6 carry 22, 21, 17, 4, 3 and 9%, and the other 18 together 24%.", "These are the 8 modes with the largest shares of the heat on this mesh of 1,210 wavevectors, each with its number of equivalent wavevectors, its frequency, speed and lifetime, and their joint share: branch 1 at q = (1/11, 0, 0), ×4, 9 cm⁻¹, 1.7 km/s, 120 ps, 6.9%; branch 3 at q = (1/11, 0, 0), ×4, 17 cm⁻¹, 3.2 km/s, 22 ps, 4.3%; branch 3 at q = (0, 0, 1/5), ×2, 17 cm⁻¹, 2.6 km/s, 48 ps, 3.7%; branch 1 at q = (1/11, 0, 1/5), ×8, 11 cm⁻¹, 1.3 km/s, 48 ps, 2.8%; branch 2 at q = (0, 0, 1/5), ×2, 10 cm⁻¹, 1.6 km/s, 88 ps, 2.4%; branch 1 at q = (0, 0, 1/5), ×2, 10 cm⁻¹, 1.6 km/s, 88 ps, 2.4%; branch 3 at q = (1/11, 0, 1/5), ×8, 24 cm⁻¹, 2.4 km/s, 11 ps, 2.3%; branch 2 at q = (1/11, 0, 1/5), ×8, 17 cm⁻¹, 1.9 km/s, 16 ps, 2.2%. The modes nearest Γ also stand for the longer waves that the mesh misses, so their shares, and those of the lowest frequencies, depend on the mesh. The four-phonon rates are sampled at random, so the lifetime and share of a mode that is scattered mostly that way can be far off.", "It would be 65% higher without four-phonon scattering, 1% higher with one isotope of each element, and the same by relaxation times, which treat every collision as resisting the flow. Tunnelling between modes gives 17% of it, or 0.13 W/(m K), which is left out of the shares of the heat above. Our own correction for the longest sound waves, which phono3py's mesh samples poorly, gives 12% of the conductivity. In grains of 100 nm, whose walls scatter every phonon, it is 0.64 W/(m K), or 81% as much. That includes 0.14 W/(m K) of tunnelling, which was calculated again with the walls' scattering added to the modes' widths. Of the heat in those grains, tunnelling aside, half is carried below 46 cm⁻¹ and nine tenths below 112, and the lowest three branches carry 50%. With tunnelling, the conductivity within such a grain is 0.73 W/(m K) along a, 0.73 along b and 0.48 along c. Tunnelling isn't calculated again for the mean values without four-phonon scattering and with one isotope of each element, but is held at 0.13 W/(m K).", "By the fitted force constants, the lowest optical mode at Γ is 39 cm⁻¹, moving the atoms mostly perpendicular to c, with 53% of its kinetic energy on Se and 42% on Hg; and the lowest mode of the waves that double the cell, at q = (1/2, 0, 1/2), is 25 cm⁻¹, moving the atoms mostly along c, with 76% of its kinetic energy on Hg and 23% on Se. Under 40 cm⁻¹ the fit can be off by tens of cm⁻¹, and can hide a weak instability. A mode can be low because its atoms are heavy, so these shares needn't show which atom is held most loosely.", "At 600 K its phonons are strongly damped. Heat then also shifts their frequencies, which is left out, and can change the value by a third or more.", "A separate calculation of its harmonic spectrum, by frozen waves, found no imaginary mode at its own wavevectors."]}, "run_times": {"this_property": ["Drawing of randomly displaced supercells: 2 s on 4 vCPUs (Intel Xeon).", "r²SCAN+rVV10 single point, 116 runs: from 4 s (32 atoms, 2×2×2 k-mesh) to 33 s (40 atoms, 9 k-points) on 16 vCPUs, summing to 30 min.", "r²SCAN+rVV10 single point, 28 runs (24 atoms): from 25 s (9 k-points) to 34 s (12 k-points) on 4 vCPUs (Intel Xeon), summing to 14 min.", "r²SCAN DFPT permittivity and Born charges with their ground state (8 atoms, 147 k-points, 9×9×9 k-mesh for the density and further k-points of its own for the field's response): 1.7 min on 16 vCPUs (Intel Xeon).", "phono3py and FourPhonon, phonon Boltzmann transport with three-phonon scattering and randomly sampled four-phonon processes, after a fit of force constants to given forces (8 atoms, 1,210 three-phonon q-points): 2.8 min on 16 vCPUs (AMD EPYC).", "Together these used 10 vCPU-hours."]}}